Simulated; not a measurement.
{"formula": "BaCuGe", "space_group": "P-6m2", "property": "optical response and colour of a metal", "method": {"name": "r²SCAN", "program": "dft", "known_error": "In our tests on 21 metals, its reflectance near 633 nm missed the measured one by 4 percentage points in the median, but by 19 to 28 in copper, TiN and AuAl₂, and in an earlier test by 38 in VN."}, "notes": ["The spectrum is that of independent particles, without local fields or spin–orbit coupling. The free electrons' damping isn't calculated, but taken as 0.1 eV. The transitions between bands are smeared by 0.1 eV, and their lifetimes, which would smooth peaks and dips, are left out.", "A reflectance is a flat surface's at normal incidence, and the colour is that of its mirror reflection in daylight. They and ε are means over polarisations. The film is free-standing and has that mean ε, and the sunlight is AM1.5G. The sphere is far smaller than the wavelength, and a value for a range is a mean over photon energy. The dip is the lowest clear local minimum from 390 to 750 nm, and its place is only rough.", "r²SCAN puts the filled d bands of Cu too high, so any transitions from them begin too low, in a true metal by some tenths of an eV.", "The lowest plasmon is taken as the first energy at which ε₁ rises through zero with an ε₂ under 2, or under 5 if that zero is sharp. The strongest peak of energy loss can lie far higher."], "caution": "The crystal's structure or ground state is in some doubt; see the notes after the results.", "values": {"unscreened_plasma_energy_of_free_electrons_eV": 4.19, "least_unscreened_plasma_energy_over_polarisations_eV": 1.39, "polarisation_of_plasmon_and_onset": "across c", "lowest_plasmon_eV": 2.79, "interband_onset_eV": null, "width_of_clear_window_above_plasmon_eV": 0.0, "reflectance_percent": {"450 nm": 27, "550 nm": 63, "633 nm": 65, "650 nm": 65}, "permittivity_at_633_nm": {"ε1": -7.2, "ε2": 8.8}, "dip_in_reflectance": {"wavelength_nm": 430, "reflectance_percent": 16}, "interband_ε2": {"0.5 eV": 6.0, "0.75 eV": 7.9, "1 eV": 17, "1.25 eV": 39, "1.5 eV": 24, "2 eV": 8.2, "3 eV": 4.5, "5 eV": 6.9}, "plasmonic_quality_−ε1/ε2_at_633_nm": 0.81, "colour_CIELAB": {"L*": 83, "a*": -10, "b*": 33, "C*": 35}, "sunlight_absorbed_by_an_opaque_piece_percent": 43, "daylight_through_a_10_nm_film_percent": 52, "width_of_hyperbolic_range_eV": 0.38, "absorption_of_a_small_sphere_in_water_um2_per_um3": {"400 to 700 nm": 32, "700 to 1350 nm": 4.2}, "mean_interband_ε2_from_800_to_2500_nm": 20}, "structure": {"cell": {"a": 4.236, "c": 5.013}, "sites": [["Ba", "1a", 0, 0, 0], ["Cu", "1d", "1/3", "2/3", 0.5], ["Ge", "1f", "2/3", "1/3", 0.5]], "relaxed_in": "r²SCAN", "starting_structure": "a guess, made by putting other elements into a known structure and scaling its cell"}, "ground_state": {"method": "r²SCAN", "program": "dft", "energy_above_hull_meV_per_atom": 67, "magnetic_order": "none"}, "notes_on_the_results": {"notes": ["The free electrons' plasma energy is 4.19 eV (5.0 across c and 1.4 along c). The plasmon is given for light polarised across c, where the crystal conducts best. That polarisation's ε₁ first rises through zero at 0.89 eV, but with an ε₂ of 17 that is too damped to count as a plasmon. The lowest zero that is sharp, or has little loss, is the plasmon at 2.79 eV. By axis, the lowest plasmons are: 2.79 eV (a zero at 0.89 eV is too damped) across c and none under 8 eV (a zero at 0.31 eV is too damped) along c.", "Up to 8 eV, the mean ε₂ of the transitions between bands has local peaks of 41 at 1.3 eV and 8.4 at 3.8 eV. For light polarised across c, the ε₂ of the transitions between bands is already over 1 at 0.3 eV, the lowest energy that is looked at, so no onset is given. It is over 1 at the plasmon, so no clear window, in which it would stay under 1, opens there.", "At 633 nm, by axis, ε is −13 + 7.6i across c and 4.7 + 11i along c. Depending on the polarisation, it reflects 78% across c and 39% along c, a contrast of 39 points.", "Between 0.5 and 5 eV, a small sphere of it in water absorbs with its most prominent peak at 2.55 eV, where its cross-section for each volume is 79 μm² per μm³ and ε is −3.2 + 2.5i for the polarisation that absorbs most. The sphere's plasmon needs ε₁ near −3.5 and a small ε₂.", "From 0.37 eV to 0.75 eV the crystal is hyperbolic: ε₁ is negative for one polarisation and positive for another, and in both larger in size than ε₂. The loss matters least at 0.49 eV, where ε is −72 + 28i across c and 11 + 4.3i along c. Its lower end is set by the positive ε₁, and just beyond it ε is 4.8 + 5.1i along c. Its upper end is set by the negative ε₁, and just beyond it ε is −15 + 16i across c.", "The remaining notes are on the crystal's structure and ground state.", "The crystal's relaxation moved far from the starting structure.", "Another structure of this formula, one from Alexandria in space group P2_13, lies 26 meV per atom below the crystal."]}, "run_times": {"this_property": ["r²SCAN single point with independent-particle optics (3 atoms, 900 k-points, 50 bands, k·p interpolation between the k-points): 31 s on 4 vCPUs (Intel Xeon)."]}}